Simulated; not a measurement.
{"formula": "InVO4", "space_group": "Cmcm", "property": "the elastic constants, and the bulk, shear and Young's moduli", "method": {"name": "small strains, starting from the crystal as relaxed in optB88-vdW", "program": "VASP 6.6.1", "run_in": "optB88-vdW", "as_run": ["VASP strained the relaxed crystal, in optB88-vdW."], "by_quantity": ["bulk modulus: optB88-vdW, Hill's mean"], "in_general": "The cell is strained slightly along each independent direction, its atoms are relaxed, and the elastic constants are read from the stresses, in the ground state's own method and magnetic order. The moduli are Hill's means for a dense polycrystal at 0 K. They say how a perfect crystal gives at first, and nothing of when it yields or breaks. Our DFT code, VASP or ABINIT gives the forces and stresses, and our own scripts fit the constants to them. Outside our DFT code they also relax the atoms, and they correct VASP's stress for its cutoff."}, "notes": ["VASP strained the relaxed crystal, in optB88-vdW."], "structure": {"cell": {"a": 5.794, "b": 8.542, "c": 6.675}, "sites": [["In", "4a", 0, 0, 0], ["V", "4c", 0, 0.3619, 0.25], ["O", "8f", 0, 0.2503, 0.0441], ["O", "8g", 0.2435, 0.9778, 0.25]], "relaxed_in": "optB88-vdW", "starting_structure": "a measured one from the Crystallography Open Database"}, "values": {"bulk_modulus_in_GPa": 80, "shear_modulus_in_GPa": 41, "Young's_modulus_in_GPa": 106}, "notes_on_the_results": {"notes": ["Elastic constants in GPa (atoms relaxed under strains of about 1%, x along a and y in the plane of a and b): C₁₁ = 198, C₁₂ = 63.0, C₁₃ = 71.2, C₂₂ = 93.9, C₂₃ = 38.7, C₃₃ = 140, C₄₄ = 44.1, C₅₅ = 48.1, C₆₆ = 33.7.", "A polycrystal, by Hill's mean: bulk modulus 80.2 GPa, shear modulus 41.3 GPa, Young's modulus 106 GPa, Poisson's ratio 0.28."]}, "run_times": {"this_calculation": ["The learned potential PET-OMat, finite-difference Hessian to precondition DFT's relaxation, 7 runs (12 atoms): 10 to 15 s each on 4 vCPUs (Intel Xeon), summing to 82 s.", "VASP, optB88-vdW relaxation in a fixed cell for the elastic constants, 7 runs (12 atoms, 128 k-points): from 2.7 min (2 steps) to 6.9 min (3 steps) on 16 vCPUs, summing to 37 min.", "Together these used 9.9 vCPU-hours."]}}